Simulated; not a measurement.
{"material": "amorphous SiO₂/largely crystalline HfO₂ with an oxide layer of 75% Sr and 25% In", "family": "dipole layers between amorphous silica and largely crystalline hafnia", "design": {"dopant": "Sr", "codopant": "In", "share": 25}, "added_cations_1e14_per_cm2": {"In": 1.81, "Sr": 5.44}, "method": "Learned potentials made this structure. NEP89 quenched the two films, and PET-MAD relaxed them, and then, with every mass set to 25 u, melted the middle of the stack at 5000 K, held it at 3200 K for 4.5 ps, cooled it to 1400 K in 9 ps and then to 100 K, and relaxed it. r²SCAN at 500 eV (PAW, Γ point, dipole correction) then relaxed it for up to 12 steps, towards 0.12 eV/Å. Atoms tagged 0 stayed where the potentials put them, and those tagged 2 moved as one body. The undoped stacks' and crystalline oxides' values were calculated beforehand in the DFT code, with the same PAW files. A threshold shift is the vacuum step of a blank, which is the same stack with a layer of HfO₂, less this stack's.", "check_against_measurements": "This method missed its check: for six elements, differences between mean shifts were 0.32 V off, where 0.25 was allowed and predicting no change gives 0.44. That supports a large change's direction, and not its size. The other quantities are unchecked. No measured shift was compared for In. Measured with Sr alone, in other stacks: the most negative of five caps of unknown dose (Kirsch et al., Applied Physics Letters, 2008), whose shifts were 0.25 to 0.6 V in size (Sivasubramani et al., VLSI Symposium 2007).", "limits": "There is no silicon channel, gate metal or fixed charge, and the layer was put at the interface by hand. The potentials have no explicit long-range electrostatics. PET-MAD's energies favour large dipoles more than r²SCAN's do, so it probably exaggerates differences between layers. The slab's free faces can set its gap. The melt's height is fixed by an assumed volume for each oxide, which the added thickness mostly repeats.", "note": "This is one small glass. Its step scatters from glass to glass by 0.6 to 1.2 V, depending on the layer, so only the mean of many is a prediction. A state's shares are as the DFT code divides it among the atoms, and another division would give other shares.", "zero_of_the_shifts": "The blank only adds HfO₂ to HfO₂, which should shift nothing, yet its vacuum step lies 0.26 ± 0.05 V from that of the stack with no layer, for an unknown cause. So the zero of these shifts is unsure by about that much, and those from the blank were mostly more negative than the measured ones.", "threshold_shift_of_all_cells_V": {"mean": -1.067, "standard_error": 0.08, "cells": 127, "mean_from_the_stack_with_no_layer": -0.805}, "r2SCAN": {"vacuum_step_hafnia_less_silica_eV": 0.402, "slab_gap_eV": 3.225, "highest_filled_state_shares": {"O": 0.95, "Si": 0.0, "Hf": 0.05, "In": 0.0, "Sr": 0.0}, "lowest_empty_state_shares": {"O": 0.55, "Si": 0.05, "Hf": 0.03, "In": 0.3, "Sr": 0.07}, "threshold_shift_V": -1.741, "largest_force_left_eV_per_angstrom": 0.065, "dopants": {"In": {"effective_coordination_number": 4.08, "oxygen_bond_angstrom": 2.1, "share_of_its_oxygens_on_Si": 0.62, "share_of_its_oxygens_on_Hf": 0.38}, "Sr": {"effective_coordination_number": 4.42, "oxygen_bond_angstrom": 2.476, "share_of_its_oxygens_on_Si": 0.68, "share_of_its_oxygens_on_Hf": 0.32}}, "Si_O_Si_bridges": 42, "oxygens_on_one_Si": 12, "O_O_bonds": 0}, "structure_from_the_learned_potentials": {"cell_angstrom": [10.5, 10.5, 29.0], "elements": "O Si O O O O Si O O O Si O O O Si O O Si O Si O Si O O O Si O Si Si O Si Si O O O O Si O O O O O Si O O O O O Si Si Si Si O O O O O O O O Si O O Si Si Si O O Si O Si O Hf O O O Hf Hf Hf O O O Hf Hf O O O Hf Hf O O Hf O O O O Hf O O Hf Hf Hf O O O O O O Hf O Hf O O O O O Hf O Hf Hf O Hf O Hf O O O O O O Hf O Hf O O O O O Hf Hf O O O O O In In Sr Sr Sr O Sr O O Sr Sr O O O O O", "tags": "10101111011001011011101010001011110111000010000100101010010000010110110022222221112212211212111112211222112221112121212121212121221122121211121111111111111111111", "positions_angstrom": [[7.889, 0.041, 13.385], [9.276, 6.598, 8.781], [1.353, 10.0, 10.076], [2.996, 5.014, 5.064], [6.054, 3.0, 10.176], [8.415, 8.164, 12.528], [2.366, 3.892, 12.035], [3.642, 0.396, 11.174], [1.563, 6.036, 6.795], [10.178, 6.359, 12.673], [0.315, 0.006, 11.239], [9.256, 2.443, 7.349], [2.486, 1.594, 8.789], [5.398, 6.175, 16.577], [8.118, 1.306, 7.238], [9.262, 10.034, 10.939], [5.364, 7.256, 12.041], [5.619, 5.34, 8.335], [3.458, 3.793, 10.782], [2.758, 0.323, 9.877], [7.628, 5.689, 12.399], [3.418, 9.474, 7.318], [3.478, 4.462, 15.22], [8.483, 7.932, 8.263], [5.9, 6.01, 14.296], [4.455, 5.193, 5.767], [5.246, 6.572, 5.405], [1.819, 4.564, 6.132], [4.998, 7.052, 15.256], [4.248, 5.209, 7.425], [7.319, 1.611, 13.15], [0.084, 3.051, 10.146], [2.67, 2.703, 13.079], [8.912, 3.192, 9.941], [0.328, 7.123, 8.728], [8.781, 6.475, 10.302], [8.056, 9.655, 11.957], [0.871, 3.943, 11.293], [0.644, 3.569, 8.636], [4.739, 2.2, 7.481], [10.146, 8.079, 6.354], [4.772, 8.794, 6.742], [8.838, 6.689, 11.932], [6.522, 4.073, 7.816], [7.016, 1.912, 6.204], [3.622, 9.763, 8.921], [6.17, 6.789, 7.863], [7.681, 1.751, 11.565], [5.922, 2.996, 6.725], [5.887, 7.631, 6.49], [7.524, 2.276, 10.039], [8.675, 8.676, 6.837], [6.632, 9.687, 11.259], [8.685, 10.321, 6.886], [0.286, 1.601, 10.789], [0.257, 4.085, 6.028], [2.465, 3.141, 6.653], [2.51, 5.298, 12.864], [2.119, 8.528, 7.171], [7.323, 1.287, 8.652], [10.026, 3.853, 7.482], [3.101, 0.407, 6.585], [5.366, 3.873, 5.465], [6.049, 5.986, 12.687], [0.922, 7.451, 7.234], [5.036, 4.062, 10.821], [5.4, 4.487, 12.34], [9.201, 5.213, 7.882], [2.584, 5.595, 14.51], [5.332, 5.426, 9.894], [3.167, 1.871, 7.333], [7.318, 8.254, 6.0], [9.654, 2.469, 22.406], [8.299, 9.473, 23.867], [3.048, 5.969, 23.877], [8.299, 5.969, 23.868], [9.667, 5.968, 22.4], [6.997, 4.217, 23.506], [9.666, 9.47, 22.398], [9.406, 5.933, 20.277], [4.099, 5.968, 20.274], [9.365, 2.461, 20.297], [1.752, 7.719, 23.506], [7.004, 7.72, 23.498], [1.595, 5.967, 20.056], [8.24, 0.733, 21.916], [5.849, 2.471, 23.934], [0.168, 2.494, 18.719], [7.99, 7.738, 19.796], [2.99, 4.212, 21.925], [4.099, 7.799, 18.387], [1.744, 0.721, 23.514], [6.829, 2.457, 19.835], [4.121, 9.532, 20.299], [6.863, 5.989, 20.012], [9.233, 1.028, 18.152], [5.367, 9.494, 18.706], [0.596, 2.469, 23.936], [5.519, 4.217, 22.122], [5.324, 2.48, 18.409], [2.765, 4.2, 19.804], [4.414, 5.97, 22.404], [0.271, 4.217, 22.123], [5.859, 5.974, 23.926], [6.61, 7.856, 18.253], [8.432, 5.402, 15.64], [3.003, 7.722, 21.922], [5.518, 0.723, 22.122], [4.402, 2.471, 22.413], [1.235, 0.761, 18.203], [2.701, 0.706, 19.762], [4.159, 4.236, 18.355], [5.86, 9.468, 23.928], [4.116, 0.714, 18.267], [5.529, 7.721, 22.11], [1.606, 2.448, 20.132], [6.997, 0.722, 23.505], [6.626, 0.568, 18.061], [4.414, 9.471, 22.406], [0.097, 9.436, 18.252], [3.04, 2.472, 23.894], [2.651, 7.75, 19.785], [8.241, 4.21, 21.918], [7.978, 4.224, 19.767], [0.607, 5.973, 23.93], [4.139, 2.46, 20.2], [3.048, 9.472, 23.878], [5.591, 2.711, 16.175], [0.27, 0.724, 22.123], [2.989, 0.733, 21.927], [5.334, 6.027, 18.627], [6.827, 9.522, 20.124], [1.746, 4.216, 23.513], [8.291, 2.471, 23.885], [1.239, 7.677, 18.184], [0.281, 7.72, 22.113], [9.243, 7.46, 18.244], [8.254, 7.722, 21.912], [7.976, 0.735, 19.73], [0.155, 5.91, 18.638], [9.372, 9.494, 19.996], [0.606, 9.467, 23.929], [1.339, 4.175, 18.272], [9.826, 9.358, 16.358], [0.709, 10.052, 12.704], [4.351, 2.869, 14.35], [6.742, 4.436, 15.999], [9.87, 4.43, 14.047], [0.496, 8.217, 14.176], [8.12, 0.723, 16.048], [6.64, 4.3, 18.148], [7.941, 7.629, 16.187], [9.371, 4.179, 18.322], [3.45, 7.034, 14.714], [5.467, 8.305, 9.916], [4.806, 9.761, 12.946], [1.609, 9.475, 19.922], [5.628, 8.519, 15.224], [5.709, 1.554, 13.446], [1.116, 5.868, 15.064], [8.102, 2.536, 14.198]]}, "structure_after_r2SCAN": {"cell_angstrom": [10.5, 10.5, 29.0], "elements": "O Si O O O O Si O O O Si O O O Si O O Si O Si O Si O O O Si O Si Si O Si Si O O O O Si O O O O O Si O O O O O Si Si Si Si O O O O O O O O Si O O Si Si Si O O Si O Si O Hf O O O Hf Hf Hf O O O Hf Hf O O O Hf Hf O O Hf O O O O Hf O O Hf Hf Hf O O O O O O Hf O Hf O O O O O Hf O Hf Hf O Hf O Hf O O O O O O Hf O Hf O O O O O Hf Hf O O O O O In In Sr Sr Sr O Sr O O Sr Sr O O O O O", "tags": "10101111011001011011101010001011110111000010000100101010010000010110110022222221112212211212111112211222112221112121212121212121221122121211121111111111111111111", "positions_angstrom": [[7.784, 0.069, 13.295], [9.276, 6.598, 8.781], [1.285, 9.999, 10.003], [2.996, 5.014, 5.064], [5.982, 2.984, 10.147], [8.209, 8.189, 12.403], [2.272, 3.928, 11.97], [3.529, 0.434, 11.174], [1.563, 6.036, 6.795], [10.059, 6.457, 12.684], [0.236, 0.003, 11.17], [9.256, 2.443, 7.349], [2.486, 1.594, 8.789], [5.183, 6.297, 16.443], [8.118, 1.306, 7.238], [9.183, 10.037, 10.861], [5.269, 7.268, 11.939], [5.619, 5.34, 8.335], [3.376, 3.822, 10.72], [2.702, 0.313, 9.855], [7.525, 5.701, 12.325], [3.418, 9.474, 7.318], [3.389, 4.549, 15.09], [8.483, 7.932, 8.263], [5.766, 6.099, 14.201], [4.455, 5.193, 5.767], [5.246, 6.572, 5.405], [1.819, 4.564, 6.132], [4.824, 7.149, 15.115], [4.248, 5.209, 7.425], [7.246, 1.654, 13.083], [0.014, 3.061, 10.12], [2.573, 2.74, 13.008], [8.856, 3.233, 9.881], [0.328, 7.123, 8.728], [8.749, 6.456, 10.278], [7.947, 9.704, 11.863], [0.77, 3.961, 11.262], [0.644, 3.569, 8.636], [4.739, 2.2, 7.481], [10.146, 8.079, 6.354], [4.772, 8.794, 6.742], [8.732, 6.725, 11.903], [6.522, 4.073, 7.816], [7.016, 1.912, 6.204], [3.622, 9.763, 8.921], [6.17, 6.789, 7.863], [7.672, 1.802, 11.522], [5.922, 2.996, 6.725], [5.887, 7.631, 6.49], [7.477, 2.304, 10.008], [8.675, 8.676, 6.837], [6.534, 9.794, 11.143], [8.685, 10.321, 6.886], [0.208, 1.596, 10.713], [0.257, 4.085, 6.028], [2.465, 3.141, 6.653], [2.399, 5.349, 12.76], [2.119, 8.528, 7.171], [7.323, 1.287, 8.652], [10.026, 3.853, 7.482], [3.101, 0.407, 6.585], [5.366, 3.873, 5.465], [5.951, 6.009, 12.608], [0.922, 7.451, 7.234], [4.959, 4.047, 10.787], [5.31, 4.49, 12.305], [9.201, 5.213, 7.882], [2.463, 5.658, 14.402], [5.307, 5.415, 9.882], [3.167, 1.871, 7.333], [7.318, 8.254, 6.0], [9.329, 2.602, 22.232], [7.974, 9.605, 23.692], [2.724, 6.101, 23.702], [7.974, 6.101, 23.694], [9.342, 6.1, 22.225], [6.673, 4.349, 23.331], [9.342, 9.602, 22.224], [9.103, 6.056, 20.091], [3.784, 6.106, 20.094], [9.061, 2.591, 20.12], [1.427, 7.851, 23.332], [6.679, 7.852, 23.324], [1.294, 6.094, 19.878], [7.916, 0.865, 21.742], [5.524, 2.603, 23.76], [-0.107, 2.616, 18.566], [7.702, 7.869, 19.636], [2.666, 4.344, 21.751], [3.831, 7.923, 18.211], [1.42, 0.853, 23.339], [6.536, 2.581, 19.675], [3.801, 9.655, 20.115], [6.566, 6.124, 19.854], [8.987, 1.099, 18.023], [5.094, 9.617, 18.552], [0.272, 2.602, 23.762], [5.195, 4.349, 21.947], [5.054, 2.595, 18.271], [2.475, 4.33, 19.624], [4.09, 6.102, 22.23], [-0.054, 4.349, 21.949], [5.534, 6.107, 23.752], [6.352, 8.002, 18.082], [8.26, 5.522, 15.52], [2.678, 7.854, 21.748], [5.194, 0.856, 21.948], [4.078, 2.603, 22.239], [0.985, 0.901, 18.02], [2.417, 0.836, 19.585], [3.898, 4.358, 18.194], [5.535, 9.6, 23.754], [3.848, 0.841, 18.099], [5.205, 7.853, 21.936], [1.31, 2.579, 19.969], [6.673, 0.854, 23.331], [6.364, 0.68, 17.907], [4.089, 9.603, 22.232], [-0.176, 9.568, 18.127], [2.716, 2.604, 23.72], [2.367, 7.876, 19.602], [7.917, 4.342, 21.743], [7.704, 4.355, 19.609], [0.283, 6.105, 23.756], [3.835, 2.581, 20.02], [2.723, 9.604, 23.704], [5.451, 2.798, 16.026], [-0.054, 0.856, 21.948], [2.665, 0.865, 21.753], [5.054, 6.157, 18.484], [6.521, 9.649, 19.984], [1.421, 4.349, 23.338], [7.966, 2.603, 23.711], [0.982, 7.798, 17.989], [-0.043, 7.852, 21.939], [8.989, 7.617, 18.099], [7.929, 7.854, 21.738], [7.685, 0.854, 19.585], [-0.119, 6.038, 18.469], [9.072, 9.621, 19.859], [0.282, 9.599, 23.755], [1.064, 4.296, 18.088], [9.621, 9.469, 16.197], [0.623, 10.062, 12.634], [4.267, 2.948, 14.231], [6.573, 4.555, 15.908], [9.756, 4.497, 14.043], [0.443, 8.299, 14.225], [7.888, 0.816, 15.956], [6.375, 4.433, 18.005], [7.738, 7.76, 16.035], [9.091, 4.294, 18.15], [3.289, 7.126, 14.545], [5.432, 8.301, 9.875], [4.732, 9.82, 12.899], [1.302, 9.602, 19.731], [5.44, 8.621, 15.056], [5.635, 1.61, 13.336], [1.009, 5.913, 14.989], [8.019, 2.582, 14.129]]}, "run_times": ["melt and quench of 2 cells with the learned potential PET-MAD, 64 runs (161 atoms): 3,834 to 8,552 s each on 4 vCPUs (AMD EPYC).", "r²SCAN relaxation, 128 runs (161 atoms): 103 to 1,333 s each on 16 vCPUs (AMD EPYC, Intel Xeon).", "HSE06 single point, 4 runs (161 atoms): 414 to 574 s each on 16 vCPUs (AMD EPYC)."]}